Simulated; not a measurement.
{"fragment": "Si2Cl6", "formula": "Si2Cl6", "covered_by": "Cl*, 8 in the cell, or 6.5 a nm²", "face": "tetragonal MoSi₂(112)", "about": "Part of a network of reactions for the thermal atomic layer deposition of MoSi2 on itself. The slab was cut from the crystal at rev-vdW-DF2's lattice (a = 3.215, c = 7.867 Å), and is 8.3 Å thick, with its lowest 57% of atoms held and Si outermost. In rev-vdW-DF2 it had the lowest surface energy of 19 endings of 9 low-index faces that aren't polar, each in its smallest cell, at chemical potentials midway between those of the film's equilibria with its two neighbouring solids. In rev-vdW-DF2's tests of this slab with Cl, CO and an adatom, a finer k-mesh than the energies' moved an energy of adsorption by up to 0.02 eV (1.8%), a wider cell (where the site was the same) by 0.03 eV (2.3%), and more held layers by 0.09 eV (7.4%), where the percentages are of those energies' mean size. Its outer atoms shift off their symmetric places, in patterns that lie within 0.02 eV a cell of one another. The film is taken to be this form of the crystal, though it may grow in another, or be amorphous.", "method": "Plane-wave PAW DFT in our DFT code. rev-vdW-DF2 made the structures and vibrations, from starts that learned potentials proposed, and r²SCAN+rVV10, optB88-vdW and RPBE are single points on those structures. optB88-vdW is close kin to rev-vdW-DF2, so their agreement shows little. RPBE has no dispersion, so it binds large fragments too weakly, to the slab and to each other. A star marks what is adsorbed. Energies are electronic, with no zero-point energy unless they say so. PET-MAD ran with D3 dispersion. The slab is Mo24Si60, with its lowest 48 atoms held, in a cell of 1.24 nm² by 30 Å, with a dipole correction. Its k-mesh is 2×2 shifted for structures and 3×3 for energies, which are extrapolated from a Gaussian smearing of 0.2 eV. Each energy had a search for lower electronic states. rev-vdW-DF2's also tested for a magnet, and the other methods have spin only where it found one. In a bond or a structure the slab's atoms are marked (s) and the layer's (l), and z is from the slab's highest atom under the layer alone. Atoms count as bonded within 1.22 times the sum of their covalent radii plus 0.1 Å, and hollows of different stacking aren't told apart. Wavenumbers are with the slab held still, so by the reduced mass the stretch of a bond to one of its atoms is too low, by up to about half where that atom is much the lighter. The layer is held still too, so the stretch of a heavy atom's bond to one of its light atoms can be several times too low. The layer's copies are spectators, and whatever the equation names is added to them. Every structure has that same count, which stay whole on the slab but are arranged anew, and its energy is taken against the layer alone, as its own search arranged it, which needn't be the lowest way. What is added can squeeze the spectators into the rest of a small cell, which can cost more than on a wide face at this coverage. Only a metal atom that is added, bare or in a complex, may bond to spectators, and not if one of its ligands is their like. Any other bond to one counts as another species, and so as another step. Whether such a layer would form, or last at a process's temperature, isn't tested here.", "the_layer_alone_in_rev-vdW-DF2": {"copies_by_their_bonds": {"Cl to 1 Si": 6, "Cl to 1 Mo and 1 Si": 2}, "it_rebuilds_the_face": "It moves atoms of the slab by up to about 1.4 Å."}, "known_errors": ["Against 9 binding energies of H, O and small molecules on Ru, Rh and Ir, derived from measurements, the mean absolute error was 0.33 eV (29% of the mean size) in rev-vdW-DF2, 0.49 (43%) in r²SCAN+rVV10, 0.33 (29%) in optB88-vdW and 0.29 (25%) in RPBE. In rev-vdW-DF2, all of them were too strong. RPBE's error is mostly that of NH₃ and two alkanes, which it binds too weakly or not at all. In rev-vdW-DF2, 7 differences between them of over 0.2 eV (0.61 on average) were 25% off, and 100% had the right sign. So rev-vdW-DF2 missed our pass mark (0.2 eV and 25%, with differences under 50% off and 85% right in sign). Trends between faces are barely tested. No measured case had a halogen, a precursor or a large ligand, or was on Mo or a compound.", "That check is of clean faces. Among spectators only two values were checked, water's binding among O on Ru and CO's barrier to burning among O on Rh (with 0.44 of a layer, against the measured 0.5), and the mean absolute error was 0.18 eV (20% of the mean size) in rev-vdW-DF2, 0.33 (37%) in r²SCAN+rVV10, 0.18 (21%) in optB88-vdW and 0.27 (30%) in RPBE. These are too few for a pass.", "A lower arrangement may exist. A fragment that is no step's reactant has seldom had such a start.", "Of 161 random states and tops on covered faces, a search twice as long from another seed found one lower by over 0.1 eV for 29 (18%), by 1.12 eV at most, and only a higher one for 25. It found one for 1 of the 2 that had none.", "In 14 random cases with no spin in the narrower cells, VASP's r²SCAN+rVV10 gave the saddles' heights over their two ends within 0.008 eV of this program's on average (1.0% of their mean size), and 0.04 eV at worst."], "search": "The learned potential PET-MAD relaxed 112 starts, and then 64 changes to the lowest. The starts brought the free molecule down onto the layer or into a hole in it, or took its poses from the clean face, so a lower form may lie behind a barrier. Another learned potential relaxed the lowest again. DFT relaxed 5 of the proposed structures.", "reaction": "Si2Cl6(g) → Si2Cl6*", "its_energy_eV": {"covered": {"rev-vdW-DF2": -0.51, "r²SCAN+rVV10": -0.53, "optB88-vdW": -0.72, "RPBE": 0.36, "range": "1.08 eV, 204% of their mean size (0.21 eV without RPBE)", "signs": "differ, but only by RPBE's"}, "clean": {"rev-vdW-DF2": -0.58, "r²SCAN+rVV10": -0.6, "optB88-vdW": -0.73, "RPBE": 0.38}}, "rise_from_the_clean_face_eV": {"rev-vdW-DF2": 0.07, "r²SCAN+rVV10": 0.06, "optB88-vdW": 0.01, "RPBE": -0.01, "range": "0.08 eV, of values near zero (0.06 eV without RPBE)", "signs": "too near zero to tell"}, "in_rev-vdW-DF2": {"bonded": "it lies clear of the slab", "bonded_on_the_clean_face": "no bond to the slab", "bonds_to_the_slab_Å": "none, and the nearest contact is 3.97 Å", "own_bonds_Å": {"Cl1–Si2": 2.05, "Si2–Cl3": 2.05, "Si2–Cl4": 2.05, "Si2–Si5": 2.34, "Si5–Cl6": 2.05, "Si5–Cl7": 2.05, "Si5–Cl8": 2.05}, "bader_charge_e": 0.0, "bader_charges_e": {"Cl1": -0.71, "Si2": 2.14, "Cl3": -0.72, "Cl4": -0.71, "Si5": 2.16, "Cl6": -0.71, "Cl7": -0.71, "Cl8": -0.72}, "work_function_eV": {"the_layer_alone": 5.66, "with_it": 5.61}, "wavenumbers_cm-1": "12 17 21 28 30 37 48 60 62 116 119 123 165 166 197 198 227 331 433 561 564 573 582 593", "to_the_nearest_spectators_Å": ["Cl8–Cl(l) 3.60", "Cl7–Cl(l) 3.60", "Cl8–Cl(l) 3.62"], "structure_Å": "Cl1 0.00 0.00 4.17; Si2 -0.11 -2.00 4.62; Cl3 1.12 -3.04 3.35; Cl4 0.51 -2.31 6.55; Si5 -2.34 -2.67 4.42; Cl6 -3.43 -1.69 5.86; Cl7 -2.49 -4.69 4.72; Cl8 -3.07 -2.17 2.58; Cl(l) -4.57 0.90 1.43; Cl(l) -1.20 -5.16 1.38; Cl(l) -0.28 -1.26 0.46"}, "notes_on_the_results": {"doubts": ["Si2Cl6*, with the layer, moves an atom of the slab by about 1.36 Å, so it doesn't simply lie on the face as that was cut."]}, "run_times": ["a search for a fragment's layers with the learned potential PET-MAD (102 atoms): 1,778 s on 16 vCPUs (AMD EPYC).", "anneals by molecular dynamics, and relaxations with a learned potential, and not DFT (92 atoms): 120 s on one shared H100.", "relaxations with a learned potential, and not DFT, 2 runs (92 to 100 atoms): 1 to 2 s each on one shared H100.", "rev-vdW-DF2 relaxation of a slab in our DFT code, 9 runs (92 to 100 atoms): 47 to 554 s each on 16 vCPUs (AMD EPYC, Intel Xeon).", "rev-vdW-DF2 single point on a slab in our DFT code, with a search for lower electronic states, 4 runs (92 to 100 atoms): 53 to 844 s each on 16 vCPUs (AMD EPYC, Intel Xeon).", "a search for a fragment's poses with the learned potential PET-MAD (92 atoms): 610 s on 16 vCPUs (AMD EPYC).", "a search for a fragment's poses among spectators with the learned potential PET-MAD (100 atoms): 816 s on 16 vCPUs (Intel Xeon).", "r²SCAN+rVV10 single point on a slab in our DFT code, with a search for lower electronic states, 2 runs (92 to 100 atoms): 219 to 280 s each on 16 vCPUs (Intel Xeon).", "optB88-vdW single point on a slab in our DFT code, with a search for lower electronic states, 2 runs (92 to 100 atoms): 54 to 67 s each on 16 vCPUs (AMD EPYC, Intel Xeon).", "RPBE single point on a slab in our DFT code, with a search for lower electronic states, 2 runs (92 to 100 atoms): 23 to 89 s each on 16 vCPUs (AMD EPYC, Intel Xeon).", "rev-vdW-DF2 force constants of an adsorbate by finite differences in our DFT code, 2 runs (100 atoms): 477 to 1,320 s each on 16 vCPUs (Intel Xeon)."]}